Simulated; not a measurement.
{"step": "(CH3)2NNH2* → N(CH3)2* + NH2*", "face": "β-Mo₂N(001)", "about": "Part of a network of reactions for the thermal atomic layer deposition of Mo2N on itself. The slab was cut from the crystal at rev-vdW-DF2's lattice (a = 4.244, c = 7.987 Å), and is 10.3 Å thick, with its lowest 67% of atoms held and Mo and N outermost. In rev-vdW-DF2 it had the lowest surface energy of 12 endings with the film's own formula, of 8 low-index faces that aren't polar, each in its smallest cell. In rev-vdW-DF2's tests of this slab with Cl, CO and an adatom, a finer k-mesh than the energies' moved an energy of adsorption by up to 0.03 eV (1.3%), a wider cell (where the site was the same) by 0.01 eV (0.4%), and more held layers by 0.01 eV (0.6%), where the percentages are of those energies' mean size. In rev-vdW-DF2 3.5% of the bulk crystal's phonon modes are imaginary, down to 125i cm⁻¹, so it may distort, though this slab didn't. By that functional's static energies this ending would take up more N wherever the film is stable, so a lone fragment here binds to a face that would probably be partly covered. Vibrations are taken on a rigid slab, so by the reduced mass the stretch of a bond to one of its N, other than H's, can be a quarter or more too low. The film is taken to be this form of the crystal, though it may grow in another, or be amorphous.", "method": "Plane-wave PAW DFT in our DFT code. rev-vdW-DF2 made the structures and vibrations, from starts that learned potentials proposed, and r²SCAN+rVV10, optB88-vdW and RPBE are single points on those structures. optB88-vdW is close kin to rev-vdW-DF2, so their agreement shows little, and RPBE has no dispersion, so it binds large fragments too weakly. A star marks what is adsorbed. Each fragment is alone in its cell on a clean face, where a film that grows is crowded and rough. Energies are electronic, with no zero-point energy unless they say so. The slab is Mo72N36, with its lowest 72 atoms held, in a cell of 1.08 nm² by 27.5 Å, with a dipole correction. Its k-mesh is 2×2 shifted for structures and 3×3 shifted for energies, which are extrapolated from a Gaussian smearing of 0.2 eV. Each energy had a search for lower electronic states. rev-vdW-DF2's also tested for a magnet, and the other methods have spin only where it found one. Wavenumbers are with the slab held still, so by the reduced mass the stretch of a bond to one of its atoms is too low, by up to about half where that atom is much the lighter. Reactants and products are each at their lowest found, and apart, from runs that aren't among those timed here. Free molecules and solids were relaxed in rev-vdW-DF2 too, in cells and meshes of their own, and each method has one cutoff for them and the slab. Atoms count as bonded within 1.22 times the sum of their covalent radii plus 0.1 Å, and hollows of different stacking aren't told apart.", "search": "The learned potential PET-MAD began 18 scans and 40 guesses with the bonds half made, and refined the lowest, which it also tried at 24 other places. Another learned potential climbed from 32 copies of the lowest tops. DFT tried 2 of the lowest paths, and a lower one may exist. Moves between sites and conformers are taken to be faster than the step. One calculator jumped between all these structures, which is the likely cause of any warning on its trajectory's energy.", "known_errors": ["Against 15 barriers of small molecules on Ru, Rh, Ir and NiAl, derived from measurements (three are those of functionals that match molecular beams, one of them RPBE), the mean absolute error was 0.41 eV (46% of the mean size) in rev-vdW-DF2, 0.50 (55%) in r²SCAN+rVV10, 0.35 (39%) in optB88-vdW and 0.16 (18%) in RPBE. On average rev-vdW-DF2 put the 7 from the gas 0.56 eV (77%) too low, the 5 splittings on the surface 0.29 eV (31%) too low and the 3 recombinations 0.28 eV (22%) too high. In rev-vdW-DF2, 29 differences between them of over 0.2 eV (0.87 on average) were 58% off, and 86% had the right sign. So rev-vdW-DF2 missed our pass mark (0.2 eV and 25%, with differences under 50% off and 85% right in sign). RPBE met it. Trends between faces are barely tested. No measured case had a halogen, a precursor or a large ligand, or was on Mo or a silicide.", "A random 162 steps were searched again on PET-MAD alone, about three times as hard and from another seed. In rev-vdW-DF2 its top was over 0.1 eV lower (about 14% of a typical barrier) in 24, and that much higher in 11. Only 10 of the lower ones were converged saddles that lead to the products, and those were at most 0.5 eV lower.", "As a test of the program alone, VASP made r²SCAN+rVV10 single points on the same structures for 1099 steps of smaller fragments without spin. Its barriers differed from our DFT code's by a mean 0.004 eV (0.6% of their mean size), and by at most 0.03."], "outcome": "The top is a saddle that was converged on DFT's forces, with a negative curvature along its mode. DFT relaxations from its two sides gave the structures before and after it. Those could stop at 0.05 eV/Å, so either may be a shelf and no true minimum.", "top_above_the_reactants_eV": {"rev-vdW-DF2": 0.19, "r²SCAN+rVV10": 0.26, "optB88-vdW": 0.17, "RPBE": 0.2, "range": "0.09 eV, 44% of their mean size (0.09 eV without RPBE)"}, "top_above_the_free_molecule_eV": {"rev-vdW-DF2": -1.66, "r²SCAN+rVV10": -1.76, "optB88-vdW": -1.73, "RPBE": -0.33, "range": "1.43 eV, 104% of their mean size (0.10 eV without RPBE)", "signs": "agree"}, "reaction_energy_eV": {"rev-vdW-DF2": -1.8, "r²SCAN+rVV10": -1.93, "optB88-vdW": -1.86, "RPBE": -1.76, "range": "0.17 eV, 9% of their mean size (0.13 eV without RPBE)", "signs": "agree"}, "rates": {"about": "By transition-state theory, at kT/h over the highest in free energy of the top and the two sides, with no tunnelling, diffusion or count of equivalent paths. Where two fragments meet, a constant is per site, and is to be multiplied by both coverages. The adsorbate's atoms vibrate harmonically on a rigid slab, with imaginary modes and those under 50 cm⁻¹ raised to that, which understates the entropy of what is loosely bound.", "°C": [200, 300, 400], "forward": {"rev-vdW-DF2_zero_point_change_to_the_top_eV": -0.09, "rev-vdW-DF2_prefactor_over_the_top_at_300_°C_per_s": "7.2e+12", "log10_rate_constant_per_s": {"rev-vdW-DF2": [11.6, 11.9, 12.1], "r²SCAN+rVV10": [10.9, 11.3, 11.6], "optB88-vdW": [11.9, 12.2, 12.3], "RPBE": [11.5, 11.8, 12.0], "range": [1.0, 0.9, 0.7], "range_without_RPBE": [1.0, 0.9, 0.7]}}, "backward": {"rev-vdW-DF2_zero_point_change_to_the_top_eV": 0.01, "rev-vdW-DF2_prefactor_over_the_top_at_300_°C_per_s": "5.6e+12", "log10_rate_constant_per_s": {"rev-vdW-DF2": [-8.7, -4.9, -2.3], "r²SCAN+rVV10": [-10.8, -6.7, -3.8], "optB88-vdW": [-9.0, -5.2, -2.5], "RPBE": [-8.4, -4.7, -2.1], "range": [2.4, 2.0, 1.7], "range_without_RPBE": [2.1, 1.8, 1.5]}}, "from_the_gas": {"about": "Of an ideal gas that is trapped at every collision, and then either leaves or takes this step, on 15 sites a nm².", "collisions_per_site_and_s_at_10_Pa": [10000.0, 9500.0, 8700.0], "log10_chance_per_collision": {"rev-vdW-DF2": [0.0, 0.0, 0.0], "r²SCAN+rVV10": [0.0, 0.0, 0.0], "optB88-vdW": [0.0, 0.0, 0.0], "RPBE": [-1.8, -2.2, -2.5], "range": [1.8, 2.2, 2.5], "range_without_RPBE": [0.0, 0.0, 0.0]}}}, "in_rev-vdW-DF2": {"apart": {"(CH3)2NNH2*": "N to 1 Mo (×2)", "N(CH3)2*": "N to 2 Mo", "NH2*": "N to 2 Mo"}, "along_the_path": {"before": {"eV_against_the_top_on_the_structures_mesh": -0.19, "parting_N5–N10_Å": 1.5, "bonded": "N to 1 Mo (×2)"}, "top": {"eV_against_the_top_on_the_structures_mesh": 0.0, "parting_N5–N10_Å": 1.78, "bonded": "N to 1 Mo (×2)"}, "after": {"eV_against_the_top_on_the_structures_mesh": -1.98, "parting_N5–N10_Å": 3.35, "bonded": "N to 1 Mo; N to 2 Mo"}}, "at_the_top": {"bonds_to_the_slab_Å": {"N5–Mo(s)": [2.26], "N10–Mo(s)": [2.15]}, "own_bonds_Å": {"C1–N5": 1.46, "N5–C6": 1.47, "N5–N10": 1.78}, "bader_charge_e": -0.17, "bader_charges_e": {"C1": 0.29, "N5": -0.77, "C6": 0.29, "N10": -0.81}, "work_function_eV": {"clean": 4.15, "with_it": 3.14}, "d_band_centre_of_the_bonded_atoms_when_clean_eV": -0.3, "largest_move_of_a_slab_atom_Å": 0.13, "wavenumbers_cm-1": "513i 81 122 129 208 216 275 291 342 354 443 497 536 872 911 959 990 1064 1119 1147 1181 1358 1382 1410 1416 1426 1435 1461 2851 2886 2924 2968 2969 2994 3302 3407", "structure_Å": "C1 0.00 0.00 2.59; H2 -1.08 -0.22 2.59; H3 0.38 -0.01 3.63; H4 0.51 -0.79 2.00; N5 0.22 1.30 1.95; C6 -0.18 2.39 2.85; H7 0.29 2.29 3.84; H8 0.09 3.35 2.40; H9 -1.28 2.36 2.96; N10 1.99 1.45 1.79; H11 2.15 2.35 2.26; H12 2.37 0.70 2.38; Mo(s) -0.40 1.48 -0.22; Mo(s) 2.51 1.50 -0.30"}}, "notes": ["No barrier was sought between the gas and its adsorbed state."], "run_times": ["a search for a fragment's poses with the learned potential PET-MAD (120 atoms): 803 s on 16 vCPUs (AMD EPYC).", "a search for a step's saddles with the learned potential PET-MAD (120 atoms): 1,515 s on 16 vCPUs (Intel Xeon).", "rev-vdW-DF2 search for a saddle and its ends in our DFT code, with the learned potential PET-MAD choosing the steps (120 atoms): 1,018 s on 16 vCPUs (AMD EPYC).", "rev-vdW-DF2 relaxation of a slab in our DFT code (108 atoms): 56 s on 16 vCPUs (AMD EPYC).", "rev-vdW-DF2 single point on a slab in our DFT code, with a search for lower electronic states, 3 runs (108 to 120 atoms): 31 to 1,487 s each on 16 vCPUs (AMD EPYC, Intel Xeon).", "r²SCAN+rVV10 single point on a slab in our DFT code, with a search for lower electronic states, 2 runs (108 to 120 atoms): 227 to 322 s each on 16 vCPUs (AMD EPYC, Intel Xeon).", "optB88-vdW single point on a slab in our DFT code, with a search for lower electronic states, 2 runs (108 to 120 atoms): 95 to 97 s each on 16 vCPUs (AMD EPYC, Intel Xeon).", "RPBE single point on a slab in our DFT code, with a search for lower electronic states, 2 runs (108 to 120 atoms): 64 to 122 s each on 16 vCPUs (AMD EPYC, Intel Xeon).", "searches for saddles and their ends with a learned potential, and not DFT (120 atoms): 22 s on one shared H100.", "rev-vdW-DF2 force constants of an adsorbate by finite differences in our DFT code, 2 runs (120 atoms): 1,036 to 2,280 s each on 16 vCPUs (AMD EPYC, Intel Xeon)."]}